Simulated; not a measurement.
{"formula": "BaGeF6", "space_group": "R-3m", "property": "point defect", "of": {"defect": "interstitial Ge"}, "method": {"name": "r²SCAN supercell at one k-point, searched from several starting structures in PBEsol, corrected for its size, and set against HSE06's band edges", "program": "VASP 6.6.1, with our DFT code for the band edges and the permittivity, and pydefect 0.10.1 for the correction", "known_error": "This sort of defect wasn't checked systematically, but donors' levels deeper than 0.1 eV were 0.4 eV from measured ones on average, and anion vacancies' 0.6 eV; formation energies were 0.5 eV off for Schottky and Frenkel pairs, nearly all in halides, and a like calculation of neutral oxygen vacancies was 0.8 eV off."}, "notes": ["Charges from +4 to 0 were calculated, in a supercell of 64 atoms whose images lie 9.7 Å apart. There, at one mean-value k-point, away from Γ, VASP relaxed 19 defect structures with PBEsol, and then, with r²SCAN, the best at each charge that the defect held. A relaxation stops, often at its first step in the second functional, once it is predicted to gain under 4 meV more in the first or 8 meV in the second, and that gain is counted. One that runs out of steps may have up to 50 meV left. The size correction (after Kumagai and Oba) uses a static permittivity of 7.4 to 7.7 by axis.", "Each charge's spin was chosen at a k-point that splits degenerate levels, and in PBEsol unless another came close there, so a higher one may be the true one. Only its likeliest places were calculated, so a lower one may have been missed. Only the nearest neighbours are listed, so longer bonds may be left out.", "The remaining notes are on the crystal's structure and ground state.", "The gap of a halide in r²SCAN is typically 25 to 35% too narrow, by our tests."], "caution": "Some of these results are doubtful; see the notes after them.", "structure": {"cell": {"a": 7.341, "c": 7.107}, "sites": [["Ba", "3a", 0, 0, 0], ["Ge", "3b", 0, 0, 0.5], ["F", "18h", 0.1137, 0.8863, 0.6515]], "relaxed_in": "r²SCAN", "starting_structure": "a measured one from the Crystallography Open Database"}, "values": {"stable_charges": null, "transition_levels": null, "formation_energy_with_fermi_level_at_valence_band_top_eV": null, "formation_energy_with_fermi_level_in_mid_gap_eV": null}, "ground_state": {"method": "r²SCAN", "program": "our DFT code", "energy_above_hull_meV_per_atom": 0, "magnetic_order": "none"}, "notes_on_the_results": {"notes": ["The band edges are HSE06's, by our DFT code, 8.6 eV apart. Aligned by the mean electrostatic potential, HSE06's valence-band top lies 1.14 eV below r²SCAN's, and its conduction-band bottom 0.42 eV above r²SCAN's, whose gap is 7.00 eV with the supercell's settings. Unless it is said below, a deep level stays put while those edges move, so its depth changes by that edge's shift.", "The defect's levels aren't settled, since at a charge of +4, +2 and 0 the whole cell rearranged. Started from the same rearrangement, the perfect supercell gains nothing that matters in PBEsol, so the rearrangement is the defect's own, and reaches too far for this cell.", "The study goes on without counting those runs of the defect, so none of the numbers below is settled. That leaves no calculated state at a charge of 0, though one there may be stable. It may lie far lower, so any formation energy below may be far too high, and any charge beyond those that were calculated is a guess. As the Fermi level rises through the gap, the defect's charge goes from +4 to +2, then +1, then 0. (+4/+2) lies 1.21 eV above the valence-band top and 7.35 eV below the conduction-band bottom. It takes more than one electron at once, but there the charge +3 lies 0.05 eV higher, so near that a negative U isn't shown. (+2/+1) lies 5.16 eV above the valence-band top and 3.40 eV below the conduction-band bottom. (+1/0) isn't settled: at a charge of 0, a state that holds its electron may be missing. It isn't known whether the defect can turn negative.", "At a charge of +2, it has 6 F at 2.07 to 2.27 Å, and one F atom has moved 0.9 Å towards it. At a charge of +1, with one unpaired electron and 48% of the atoms' spin on one Ge, it has 3 F at 1.89 to 2.12 Å. At a charge of +4, it has 6 F at 1.81 to 1.84 Å.", "Formation energy, not settled: 3.47 eV with the Fermi level in mid-gap (−7.52 eV at the valence-band top and 8.49 eV or less at the conduction-band bottom), under the conditions of growth that favour the defect most, with a chemical potential, counted from the element at 0 K, of 0.00 eV for Ge, in equilibrium with elemental Ge. Under the conditions that favour it least, it costs 10.05 eV more. Where the energy is below zero, the defect would form until it had moved the Fermi level.", "At a charge of +1 the defect can capture a hole from the valence-band top, which frees 5.16 eV. Its luminescence isn't settled, since its levels aren't, so these numbers are only for information. The atoms then move, by 5.2 amu^½ Å in mass-weighted distance, and give 2.93 eV to phonons, so the emission peaks at 2.24 eV. Of that relaxation, 0.55 eV is the correction for the cell's size, mostly for the ions' polarisation beyond it. The motion and its forces are only those within the cell. By the forces that set off that motion, the phonons' mean energy is 40 meV, and so the Huang–Rhys factor is 73. That makes the band 0.80 eV wide at half its height in the cold, and 1.00 eV at 300 K. The two states' parabolas cross 0.43 eV up, which is the classical barrier to capture without light. Any error in HSE06's gap passes into these energies.", "At a charge of +4, +2, +1 and 0 at least one starting structure didn't settle, or rearranged the whole cell, and is left out.", "These further numbers aren't settled. States at a charge of +4, +2 and 0 aren't counted, since the whole cell rearranged. If they are counted, then by r²SCAN's own states, at +4, +3, +2, +1 and 0, (+4/+2) lies 1.81 eV above the valence-band top, the metastable (+1/0) lies 3.80 eV above the valence-band top and (+2/0) lies 3.83 eV below the conduction-band bottom. The formation energy in mid-gap is then 2.96 eV, under the conditions of growth that favour the defect most."]}, "run_times": {"this_property": ["Our DFT code, r²SCAN single point (8 atoms, 100 k-points): 8 s on 4 vCPUs (AMD EPYC).", "Our DFT code, HSE06 single point (8 atoms, 54 k-points): 12 s on 16 vCPUs (AMD EPYC).", "Our DFT code, r²SCAN single point with band energies (8 atoms, 160 k-points, bands at 4 k-points): 9 s on 4 vCPUs (AMD EPYC).", "Our DFT code, r²SCAN DFPT Γ-point phonons, permittivity and Born charges with their ground state (8 atoms, 100 k-points, further k-points of its own for the field's response): 12 s on 16 vCPUs (AMD EPYC).", "pydefect, finite-size charge corrections, 22 runs: 2 to 3 s each on 4 vCPUs (AMD EPYC), summing to 59 s.", "Its runs, timed or not, include those on the perfect crystal, and any on an element, but not those behind its hull of competing phases."]}}